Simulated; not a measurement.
{"formula": "ScNiSb", "space_group": "F-43m", "property": "point defect", "of": {"defect": "interstitial H"}, "method": {"name": "HSE06 supercell at one k-point, with the atoms held where r²SCAN left them after a search in PBEsol, and corrected for its size", "program": "VASP 6.6.1, with our DFT code for the band gap and the permittivities, our DFT code for the step to the valence-band top, and pydefect 0.10.1 for the correction", "known_error": "Hydrogen's levels were 0.09 eV from measured ones on average in eight semiconductors. Any check of this hybrid's levels against measurement, here or in the notes, used r²SCAN's step from the supercell's highest filled level to the valence-band top. None was repeated with the hybrid's own step, which is used here. That step is calculated in our DFT code, and is taken to be the same in VASP."}, "notes": ["Charges from +1 to −1 were calculated, in a supercell of 48 atoms whose images lie 10.5 Å apart. There, at one mean-value k-point, away from Γ, VASP relaxed eleven defect structures with PBEsol, and then, with r²SCAN, the best at each charge that the defect held. A relaxation stops, often at its first step in the second functional, once it is predicted to gain under 4 meV more in the first or 8 meV in the second, and that gain is counted. One that runs out of steps may have up to 50 meV left. The size correction (after Kumagai and Oba) uses a static permittivity of 21.", "Only its likeliest places were calculated, so a lower one may have been missed. Only the nearest neighbours are listed, so longer bonds may be left out."], "caution": "The crystal's structure or ground state is in some doubt; see the notes after the results.", "values": {"host_band_gap_eV": 0.39, "stable_charges": [1, -1], "transition_levels": [{"charges": "+1/-1", "above_valence_band_eV": 0.23, "below_conduction_band_eV": 0.16}]}, "structure": {"cell": {"a": 6.077}, "sites": [["Sc", "4a", 0, 0, 0], ["Ni", "4c", 0.25, 0.25, 0.25], ["Sb", "4b", 0.5, 0.5, 0.5]], "relaxed_in": "r²SCAN", "starting_structure": "a calculated one from the Materials Project"}, "ground_state": {"method": "r²SCAN", "program": "our DFT code", "energy_above_hull_meV_per_atom": 0, "magnetic_order": "none"}, "notes_on_the_results": {"notes": ["VASP then ran HSE06 on two of the defect's structures and on the perfect cell, with the atoms held. Those are the states that were stable in r²SCAN or might become so, and the hybrid hasn't tested any other charge. The valence-band top is the perfect cell's highest level, moved by HSE06's own step from its k-point to the true top, and the gap of 0.4 eV is HSE06's by our DFT code. These values leave out spin–orbit coupling, which narrows the ground state's gap by 0.03 eV. The step from the perfect cell's highest filled level to the valence-band top is 0.60 eV, by two HSE06 runs in our DFT code on r²SCAN's structures: the perfect supercell at its one k-point, and the crystal's own cell on a k-mesh. Having only one k-point shifts that level, usually downwards through the exact exchange, and counting the step from it cancels that error.", "As the Fermi level rises through the gap, the defect's charge goes from +1 to −1. (+1/−1) lies 0.23 eV above the valence-band top and 0.16 eV below the conduction-band bottom. It takes more than one electron at once (negative U), and there the charge 0 lies 0.13 eV higher by a hydrogen-like estimate.", "Counting from the valence-band top, the study from r²SCAN's energies, in the same gap, has (+1/−1) at 0.33 eV.", "At a charge of +1, it has 1 Ni at 1.52 Å. At a charge of −1, it has 4 Sc at 2.42 to 2.50 Å and 4 Sb at 2.68 to 2.73 Å.", "The remaining notes are on the crystal's structure and ground state.", "Without spin–orbit coupling, a narrow gap in r²SCAN of a compound of Sb, Te, Hg or Tl can be too wide as well as too narrow."]}, "run_times": {"this_property": ["Our DFT code, r²SCAN single point (3 atoms, 6×6×6 k-mesh): 3 s on 4 vCPUs (Intel Xeon Platinum 8488C).", "Our DFT code, HSE06 single point with band energies (3 atoms, 7×7×7 k-mesh, bands at 2 k-points): 16 s on 16 vCPUs (AMD EPYC).", "Our DFT code, r²SCAN single point with band energies (3 atoms, 7×7×7 k-mesh, bands at 4 k-points): 9 s on 4 vCPUs (AMD EPYC).", "Our DFT code, r²SCAN DFPT Γ-point phonons, permittivity and Born charges with their ground state (3 atoms, 7×7×7 k-mesh, further k-points of its own for the field's response): 14 s on 4 vCPUs (AMD EPYC).", "pydefect, finite-size charge corrections, 13 runs: 2 to 4 s each on 4 vCPUs, summing to 33 s.", "Our DFT code, HSE06 single point of the perfect supercell for the step to the valence-band top (48 atoms, 1 k-point): 37 s on 16 vCPUs (Intel Xeon).", "Our DFT code, HSE06 single point with band edges for the step to the valence-band top (3 atoms, 392 k-points): 22 s on 16 vCPUs (Intel Xeon).", "Its runs, timed or not, include those on the perfect crystal, and the semilocal search for the defect's structures."]}}